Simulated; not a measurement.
{"formula": "EuO", "space_group": "Fm-3m", "property": "the elastic constants, and the bulk, shear and Young's moduli, in a hybrid", "method": {"name": "small strains in a hybrid, starting from the crystal as relaxed in PBE0", "program": "dft", "run_in": "PBE0", "as_run": ["The DFT code strained the relaxed crystal in PBE0. Its stresses aren't corrected for its coarse k-mesh, since r²SCAN may not hold this insulator's state."], "in_general": "The crystal is strained slightly along each independent direction, in the hybrid that relaxed it and its own magnetic order. Each cell's atoms are relaxed on a coarse k-mesh, and r²SCAN's change of stress on a fine one corrects for that, except in a magnetic or correlated insulator, or where a strain nearly closes r²SCAN's gap. The moduli are Hill's means at 0 K. The DFT code relaxes the crystal and each strained cell's atoms, and gives the stresses. Our own scripts combine them and fit the constants."}, "notes": ["The DFT code strained the relaxed crystal in PBE0. Its stresses aren't corrected for its coarse k-mesh, since r²SCAN may not hold this insulator's state."], "values": {"bulk_modulus_in_GPa": 94, "shear_modulus_in_GPa": 62, "Young's_modulus_in_GPa": 152}, "structure": {"cell": {"a": 5.124}, "sites": [["Eu", "4a", 0, 0, 0], ["O", "4b", 0.5, 0.5, 0.5]], "relaxed_in": "PBE0", "starting_structure": "a measured one from the Crystallography Open Database"}, "notes_on_the_results": {"notes": ["Elastic constants in GPa (atoms relaxed under strains of about 1%): C₁₁ = 188, C₁₂ = 46.7, C₄₄ = 56.6.", "A polycrystal, by Hill's mean: bulk modulus 93.9 GPa, shear modulus 61.9 GPa, Young's modulus 152 GPa, Poisson's ratio 0.23."]}, "run_times": {"this_calculation": ["PBE0 relaxation in a fixed cell for the elastic constants, 3 runs (2 atoms, 11×11×11 k-mesh, spin-polarised, 1 step): 80 s to 1.8 min each on 16 vCPUs (AMD EPYC), summing to 4.9 min."]}}